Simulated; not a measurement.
{"formula": "AgC3O5N5", "space_group": "P2_1/c", "property": "refractive index and optical absorption", "method": {"name": "r²SCAN by independent particles, moved to HSE06's gap, without excitons, local fields, phonons or spin–orbit coupling", "program": "dft", "known_error": "In our tests on 54 crystals with direct gaps over 1.2 eV, it missed the refractive index measured below the gap by 3% on average, while Abbe numbers were about a quarter too high, and absorption near the edge was often only half the measured."}, "notes": ["Local fields, which are strong in a molecule or a molecular ion, would lower the index most along its bonds, and can halve the birefringence, though they hardly changed a carbonate's.", "The onsets share the error of HSE06's gap. In our tests on 80 compounds of Cu or Ag, HSE06 missed the measured gap by 0.35 eV on average, and was usually too narrow.", "Coordinates of k are in the reciprocal axes of the conventional cell.", "The remaining notes are on the crystal's structure and ground state.", "r²SCAN puts Cu's and Ag's filled d levels too high, so such a compound's gap is typically 0.8 to 1.5 eV too narrow, and can close."], "structure": {"cell": {"a": 10.09, "b": 5.091, "c": 14.322, "beta": 103.53}, "sites": [["Ag", "4e", 0.1285, 0.1582, 0.1314], ["C", "4e", 0.2149, 0.5266, 0.3564], ["C", "4e", 0.3201, 0.1505, 0.8413], ["C", "4e", 0.4531, 0.2052, 0.9017], ["O", "4e", 0.0546, 0.66, 0.7954], ["O", "4e", 0.0969, 0.6635, 0.4681], ["O", "4e", 0.1786, 0.6768, 0.2042], ["O", "4e", 0.2292, 0.1791, 0.9966], ["O", "4e", 0.4241, 0.0526, 0.2781], ["N", "4e", 0.1456, 0.6885, 0.2831], ["N", "4e", 0.1771, -0.008, 0.9428], ["N", "4e", 0.3056, 0.1994, 0.2656], ["N", "4e", 0.4714, 0.5977, 0.5139], ["N", "4e", 0.4882, 0.6112, 0.1387]], "relaxed_in": "r²SCAN", "starting_structure": "a measured one from the Crystallography Open Database"}, "values": {"refractive_index_at_long_wavelengths": 1.93, "electronic_permittivity": 3.72, "refractive_index_at_589_nm": 2.04, "refractive_index_at_589_nm_by_polarisation": {"along b": 1.91, "perpendicular to the bc plane": 1.97, "along c": 2.22}, "birefringence_at_long_wavelengths": 0.236, "birefringence_at_589_nm": 0.304, "abbe_number": null, "onset_of_direct_absorption_at_1_per_μm_eV": 2.77, "onset_above_band_gap_eV": 0.09, "onset_of_direct_absorption_at_10_per_μm_eV": 3.56, "direct_absorption_at_589_nm_per_μm": 0, "efficiency_of_an_ideal_solar_cell_0.5_μm_thick_by_direct_absorption_percent": 6.5}, "ground_state": {"method": "r²SCAN", "program": "dft", "energy_above_hull_meV_per_atom": 906, "magnetic_order": "none"}, "notes_on_the_results": {"notes": ["Every transition is moved up by 1.20 eV, which makes the least direct gap 2.69 eV, as in HSE06. That is also its band gap.", "The transition across r²SCAN's least direct gap, at a point near k = (0.07, 0.46, −0.02), is forbidden or nearly so: its Kane energy 2|p|²/m is under 0.01 eV. The first transition at that point whose mean Kane energy is 1 eV or more lies 1.90 eV higher.", "Some polarisation reaches 1 per μm at 2.69 eV, and at 3.52 eV all of them do, a spread of 0.84 eV. The first polarisation lies at 27° from c and the last at 35° from c, 62° apart. In between, the strongest absorption falls back to 1.5 per μm, at 2.92 eV.", "Up to 10 eV, the mean ε₂, smoothed, has 6 peaks, of which the lowest in energy and the most prominent are 3.8 at 3.9 eV, 6.3 at 4.7 eV, 2.1 at 6.1 eV and 1.9 at 7.7 eV.", "The mean index rises by 0.1114 from 656 to 486 nm, for an Abbe number of 9.3, which doesn't count, since the crystal absorbs at or near those wavelengths.", "Sunlight (AM1.5G) offers 4.2 mA/cm² above the band gap of 2.68 eV, of which a film 500 nm thick on a mirror, with no reflection at its front, absorbs 3.0. With only the radiative loss of a perfect absorber with that gap, a film's efficiency would be 6.5%."]}, "run_times": {"this_property": ["HSE06 single point with band energies (56 atoms, 18 k-points, bands at 8 k-points): 79 s on 32 vCPUs (AMD EPYC).", "r²SCAN single point with independent-particle optics, 2 runs (56 atoms, 24 k-points): 32 s (1 k-point for the optics, 70 empty bands) and 9.1 min (157 empty bands) on 16 vCPUs (AMD EPYC).", "Together these used 3.3 vCPU-hours."]}}